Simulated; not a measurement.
{"material": "EuSi₂ on ZnSe(001)", "family": "semiconductors under one contact", "design": {"semiconductor": "ZnSe", "face": "(001)", "contact": "EuSi2"}, "name": "EuSi₂ on ZnSe(001)", "semiconductor": "ZnSe", "semiconductor_face": "(001)", "contact": "EuSi2", "contact_structure": "ThSi₂ type", "contact_space_group": "I4_1/amd", "spin": "collinear, started from parallel moments", "terminating_element": null, "segregated_element": null, "method": "Periodic cells of alternating semiconductor and contact, each with two interfaces and its own orientation of the contact, which takes the strain. The learned potential PET-MAD chose each cell's endings and arrangement. Our DFT code then relaxed all but the semiconductor's middle in r²SCAN (PAW, 480 eV). A barrier joins r²SCAN's Fermi level to the bulk's HSE06 band edges through the electrostatic potential in that middle, with spin–orbit coupling in the valence edge. It and the interface energy are means of the cell's two interfaces. The interface energy is against the bulk semiconductor and the strained contact, whose strain energy is r²SCAN's, at the chemical potentials given, which are in the middle of any range that is left free, and against the pure element for any added atoms. What any stress in that crystal adds to their difference is taken out. The comparison with measurements doesn't test that strain energy. The interface energy with no reservoir has each cell at the potentials that favour it least, of those that the two crystals allow. A relaxation has settled once its forces are under 0.12 eV/Å and the next step promises under 0.03 eV, or once they are under 0.35 eV/Å and two steps have gained under 0.03 eV.", "check_against_measurements": {"summary": "The calculated electron barriers were compared with 84 published values, for cleanly laid metals and a few silicides on 16 semiconductors, and their difference between two semiconductors under one contact was 0.42 eV off (root mean square), or 0.38 eV without two partly finished cases. Diamond, SiC, GaN and ZnO were then set aside, as their barriers had been 0.6 to 1.2 eV off in separate checks of changing the contact, and on the other eleven it was 0.30 eV off, against 0.58 eV for predicting none, with barriers that were 0.16 eV too low on average, and nearly 0.4 eV on ZnS, ZnTe and CdTe. The difference between two contacts on one III–V crystal was worse than predicting none, and so was that between two nitrides or other such compounds on Si or Ge. On Ge, counting a later comparison, six of the seven contacts that were calculated under 0.35 eV measure 0.49 to 0.60. The ordered alloys, InAs, GaSb, AlSb, AlP, BP, BAs, BeTe, CdSe, the polar faces of CdS, compound contacts on any of these but Si and Ge, hole barriers, interface energies and the effect of changing the face are unchecked.", "properties": {"electron barrier": {"bar": "missed, with an error in a change of 0.42 eV, against a bar of 0.40 and 1.50 for predicting no change, once two partly finished cases are counted", "least_change_taken_as_resolved": "0.45 eV"}}, "failed": {"a barrier's change between two contacts on one III–V crystal": "an error in a change of 0.22 eV, against a bar of 0.40 and 0.17 for predicting no change", "a barrier's change between two nitrides or other such compounds on Si or Ge": "an error in a change of 0.36 eV, against a bar of 0.40 and 0.26 for predicting no change"}}, "notes": ["every interface is clean and at 0 K; the search lets the outer 3 to 4 Å of each crystal mix, which for a reactive metal can take up most or all of the contact, as that may be only 11 Å thick", "the search is short and can miss the lowest arrangement, and the barriers have no image lowering or band bending", "the k-mesh is shifted to leave out the zone's centre, so states at a band's very edge aren't sampled; a negative barrier means that the Fermi level lies in the band, and its size is rough", "VASP supplied the band edges' small steps from the k-mesh to the true extrema, and the spin–orbit shift", "the learned potential was given Sr in place of Eu"], "caution": "Some of these results are doubtful; see the notes after them.", "electron_barrier_eV": 0.39, "hole_barrier_eV": 1.9, "hse06_band_gap_eV": 2.29, "interface_energy_J_per_m2": -0.63, "interface_energy_with_no_reservoir_J_per_m2": 0.44, "values_are": "means over the cells", "cells_without_a_result": 1, "barrier_standard_error_eV": 0.2, "barrier_standard_error_is": "from these cells' scatter", "chemical_potentials_against_the_elements_eV": {"Zn": -0.85, "Se": -0.85, "Eu": -0.88, "Si": -0.44}, "cells": [{"contact_face": "(001)", "contact_strains_percent": [5.0, 4.9], "area_angstrom2": 80.3, "formula": "Eu27Se45Si41Zn40", "electron_barrier_eV": 0.19, "hole_barrier_eV": 2.1, "interface_energy_J_per_m2": -0.41, "rough_electron_barriers_at_the_semiconductors_upper_and_lower_faces_from_the_field_in_its_middle_eV": [0.32, 0.06], "k_mesh": [4, 4, 1], "largest_force_eV_per_angstrom": 0.053, "relaxation_settled": true, "thickest_mixed_layer_angstrom": 0.0, "contact_atoms": 68, "contact_atoms_over_3.6_angstrom_from_the_semiconductors": 57, "structure_from_the_learned_potential": {"lattice_angstrom": [[4.007, 8.015, 0.0], [-8.015, 4.007, 0.0], [-1.216, 4.53, 45.688]], "species": ["Si", "Si", "Si", "Si", "Si", "Si", "Si", "Si", "Eu", "Eu", "Eu", "Eu", "Eu", "Eu", "Se", "Se", "Se", "Se", "Se", "Zn", "Zn", "Zn", "Zn", "Zn", "Se", "Se", "Se", "Se", "Se", "Zn", "Zn", "Zn", "Zn", "Zn", "Se", "Se", "Se", "Se", "Se", "Zn", "Zn", "Zn", "Zn", "Zn", "Se", "Se", "Se", "Se", "Se", "Zn", "Zn", "Zn", "Zn", "Zn", "Se", "Se", "Se", "Se", "Se", "Zn", "Zn", "Zn", "Zn", "Zn", "Se", "Se", "Se", "Se", "Se", "Zn", "Zn", "Zn", "Zn", "Zn", "Se", "Se", "Se", "Se", "Se", "Zn", "Zn", "Zn", "Zn", "Zn", "Se", "Se", "Se", "Se", "Se", "Zn", "Zn", "Zn", "Zn", "Zn", "Se", "Se", "Se", "Se", "Se", "Eu", "Eu", "Eu", "Eu", "Eu", "Si", "Si", "Si", "Si", "Si", "Si", "Si", "Si", "Si", "Eu", "Eu", "Eu", "Eu", "Si", "Si", "Si", "Si", "Si", "Si", "Si", "Si", "Eu", "Eu", "Eu", "Eu", "Si", "Si", "Si", "Si", "Si", "Si", "Si", "Si", "Eu", "Eu", "Eu", "Eu", "Si", "Si", "Si", "Si", "Si", "Si", "Si", "Si", "Eu", "Eu", "Eu", "Eu"], "cartesian_positions_angstrom": [[-5.365, 5.475, -16.568], [0.776, 7.514, -16.547], [-1.193, 3.396, -16.531], [-3.185, 9.577, -16.506], [0.733, 2.441, -15.434], [2.818, 6.512, -15.399], [-1.338, 8.532, -15.244], [-2.87, 4.304, -15.124], [-4.462, 7.533, -14.43], [0.043, 5.414, -14.36], [1.852, 9.288, -14.078], [-6.207, 3.745, -13.782], [-2.045, 7.932, -11.945], [-2.301, 4.162, -11.776], [-4.524, 6.033, -11.869], [-0.234, 1.923, -11.619], [-3.937, 10.149, -11.558], [-0.052, 9.953, -11.382], [0.098, 5.977, -11.312], [-6.258, 6.098, -10.173], [2.232, 5.963, -10.006], [-1.974, 1.608, -10.006], [-2.087, 10.337, -9.97], [-1.284, 6.02, -9.306], [-6.008, 7.982, -8.604], [-2.015, 8.14, -8.54], [-2.001, 3.882, -8.543], [-6.032, 4.197, -8.529], [2.01, 7.865, -8.435], [-4.052, 7.983, -7.107], [0.057, 3.977, -7.094], [-4.024, 4.05, -7.106], [-7.985, 4.004, -7.05], [-0.01, 8.04, -7.037], [-0.002, 10.056, -5.698], [-4.0, 6.016, -5.685], [-4.002, 9.992, -5.696], [0.002, 2.003, -5.674], [-0.013, 5.996, -5.699], [2.004, 6.011, -4.25], [-2.004, 2.004, -4.25], [-2.004, 6.011, -4.25], [-2.004, 10.018, -4.25], [-6.011, 6.011, -4.25], [2.004, 8.014, -2.834], [-2.004, 4.007, -2.834], [-2.004, 8.014, -2.834], [-6.011, 4.007, -2.834], [-6.011, 8.014, -2.834], [-4.007, 8.014, -1.417], [0.0, 0.0, -1.417], [0.0, 4.007, -1.417], [0.0, 8.014, -1.417], [-4.007, 4.007, -1.417], [-4.007, 10.018, 0.0], [0.0, 2.004, 0.0], [0.0, 6.011, 0.0], [0.0, 10.018, 0.0], [-4.007, 6.011, 0.0], [-2.004, 6.011, 1.417], [-2.004, 10.018, 1.417], [-6.011, 6.011, 1.417], [2.004, 6.011, 1.417], [-2.004, 2.004, 1.417], [-2.004, 8.014, 2.834], [-6.011, 4.007, 2.834], [-6.011, 8.014, 2.834], [2.004, 8.014, 2.834], [-2.004, 4.007, 2.834], [0.0, 4.007, 4.25], [0.0, 8.014, 4.25], [-4.007, 4.007, 4.25], [-4.007, 8.014, 4.25], [0.0, 0.0, 4.25], [-0.013, 6.019, 5.682], [-0.018, 10.014, 5.691], [-4.003, 6.014, 5.684], [-3.993, 10.007, 5.682], [-0.004, 2.006, 5.667], [2.007, 5.994, 7.048], [-6.017, 5.988, 7.065], [-2.007, 2.035, 7.062], [-2.009, 6.012, 7.099], [-2.009, 10.009, 7.12], [2.072, 8.012, 8.446], [1.898, 3.997, 8.493], [-5.996, 4.011, 8.517], [-1.975, 4.02, 8.52], [-2.047, 7.993, 8.603], [0.121, 8.033, 9.816], [-4.184, 8.015, 9.873], [-3.967, 4.041, 9.893], [-7.992, 4.095, 9.914], [-0.054, 3.977, 10.025], [-3.942, 2.03, 11.29], [-4.123, 10.116, 11.46], [0.059, 1.983, 11.497], [0.089, 5.989, 11.491], [-4.044, 5.952, 11.517], [-2.013, 8.089, 12.103], [1.905, 8.336, 13.06], [-5.885, 7.987, 13.098], [-5.982, 3.923, 12.999], [-1.631, 4.935, 14.018], [-0.765, 8.569, 14.964], [-3.891, 2.774, 15.01], [-3.082, 8.003, 15.038], [-0.286, 2.07, 15.284], [1.593, 6.005, 15.372], [-6.501, 5.048, 16.424], [-4.57, 9.065, 16.49], [-0.292, 6.851, 16.514], [-2.146, 2.948, 16.523], [-1.548, 10.017, 17.6], [2.604, 8.027, 17.58], [-3.5, 5.932, 17.509], [0.593, 3.997, 17.645], [-6.44, 4.999, 18.778], [-2.475, 2.999, 18.847], [-4.472, 8.987, 18.84], [-0.529, 7.05, 18.839], [-3.486, 11.033, 19.942], [0.556, 9.007, 19.938], [-5.445, 6.98, 19.937], [-1.463, 4.999, 19.93], [-0.446, 1.996, 21.1], [-4.466, 3.996, 21.085], [1.541, 6.008, 21.09], [-2.466, 8.016, 21.1], [-3.457, 11.017, 22.264], [0.557, 9.018, 22.27], [-5.446, 7.004, 22.265], [-1.453, 5.007, 22.261], [2.564, 8.001, 23.386], [-1.459, 10.013, 23.389], [0.561, 3.988, 23.374], [-3.462, 5.998, 23.381], [-4.46, 9.014, 24.539], [-0.452, 7.008, 24.544], [-6.471, 5.004, 24.534], [-2.458, 3.003, 24.557], [2.571, 8.006, 25.714], [-1.482, 10.029, 25.718], [0.567, 3.987, 25.7], [-3.491, 6.021, 25.709], [1.569, 5.968, 26.806], [-2.49, 8.007, 26.796], [-0.414, 2.01, 26.825], [-4.512, 4.047, 26.809], [0.568, 9.027, 27.956], [-3.485, 10.977, 28.096], [-1.46, 4.983, 27.975], [-5.445, 7.051, 28.124]]}, "structure_relaxed_in_r2scan": {"lattice_angstrom": [[4.007, 8.015, 0.0], [-8.015, 4.007, 0.0], [-1.213, 4.523, 45.266]], "species": ["Si", "Si", "Si", "Si", "Si", "Si", "Si", "Si", "Eu", "Eu", "Eu", "Eu", "Eu", "Eu", "Se", "Se", "Se", "Se", "Se", "Zn", "Zn", "Zn", "Zn", "Zn", "Se", "Se", "Se", "Se", "Se", "Zn", "Zn", "Zn", "Zn", "Zn", "Se", "Se", "Se", "Se", "Se", "Zn", "Zn", "Zn", "Zn", "Zn", "Se", "Se", "Se", "Se", "Se", "Zn", "Zn", "Zn", "Zn", "Zn", "Se", "Se", "Se", "Se", "Se", "Zn", "Zn", "Zn", "Zn", "Zn", "Se", "Se", "Se", "Se", "Se", "Zn", "Zn", "Zn", "Zn", "Zn", "Se", "Se", "Se", "Se", "Se", "Zn", "Zn", "Zn", "Zn", "Zn", "Se", "Se", "Se", "Se", "Se", "Zn", "Zn", "Zn", "Zn", "Zn", "Se", "Se", "Se", "Se", "Se", "Eu", "Eu", "Eu", "Eu", "Eu", "Si", "Si", "Si", "Si", "Si", "Si", "Si", "Si", "Si", "Eu", "Eu", "Eu", "Eu", "Si", "Si", "Si", "Si", "Si", "Si", "Si", "Si", "Eu", "Eu", "Eu", "Eu", "Si", "Si", "Si", "Si", "Si", "Si", "Si", "Si", "Eu", "Eu", "Eu", "Eu", "Si", "Si", "Si", "Si", "Si", "Si", "Si", "Si", "Eu", "Eu", "Eu", "Eu"], "cartesian_positions_angstrom": [[-5.321, 5.491, -16.389], [0.777, 7.532, -16.406], [-1.203, 3.402, -16.4], [-3.181, 9.568, -16.336], [0.756, 2.497, -15.274], [2.787, 6.519, -15.244], [-1.269, 8.502, -15.135], [-2.907, 4.312, -15.006], [-4.497, 7.566, -14.333], [0.014, 5.43, -14.38], [1.856, 9.339, -14.128], [-6.277, 3.688, -13.903], [-1.956, 7.95, -12.088], [-2.288, 4.146, -11.931], [-4.4, 6.068, -11.762], [-0.239, 1.915, -11.587], [-3.894, 10.102, -11.554], [-0.02, 9.961, -11.337], [0.079, 5.956, -11.345], [-6.245, 6.102, -10.204], [2.218, 5.955, -10.055], [-1.97, 1.645, -9.975], [-2.067, 10.296, -9.966], [-1.456, 6.017, -9.453], [-6.014, 7.987, -8.595], [-2.004, 8.127, -8.51], [-2.006, 3.89, -8.527], [-6.033, 4.18, -8.532], [2.012, 7.853, -8.441], [-4.054, 7.984, -7.123], [0.043, 3.983, -7.114], [-4.03, 4.046, -7.122], [-7.984, 3.998, -7.071], [-0.002, 8.028, -7.048], [0.0, 10.049, -5.683], [-4.004, 6.016, -5.672], [-4.003, 9.992, -5.679], [0.002, 2.003, -5.666], [-0.009, 5.991, -5.676], [2.004, 6.011, -4.25], [-2.004, 2.004, -4.25], [-2.004, 6.011, -4.25], [-2.004, 10.018, -4.25], [-6.011, 6.011, -4.25], [2.004, 8.014, -2.834], [-2.004, 4.007, -2.834], [-2.004, 8.014, -2.834], [-6.011, 4.007, -2.834], [-6.011, 8.014, -2.834], [-4.007, 8.014, -1.417], [0.0, 0.0, -1.417], [0.0, 4.007, -1.417], [0.0, 8.014, -1.417], [-4.007, 4.007, -1.417], [-4.007, 10.018, 0.0], [0.0, 2.004, 0.0], [0.0, 6.011, 0.0], [0.0, 10.018, 0.0], [-4.007, 6.011, 0.0], [-2.004, 6.011, 1.417], [-2.004, 10.018, 1.417], [-6.011, 6.011, 1.417], [2.004, 6.011, 1.417], [-2.004, 2.004, 1.417], [-2.004, 8.014, 2.834], [-6.011, 4.007, 2.834], [-6.011, 8.014, 2.834], [2.004, 8.014, 2.834], [-2.004, 4.007, 2.834], [0.0, 4.007, 4.25], [0.0, 8.014, 4.25], [-4.007, 4.007, 4.25], [-4.007, 8.014, 4.25], [0.0, 0.0, 4.25], [-0.022, 6.016, 5.687], [-0.018, 10.011, 5.695], [-4.013, 6.011, 5.687], [-4.0, 10.008, 5.686], [-0.014, 2.005, 5.675], [1.998, 5.994, 7.09], [-6.027, 5.993, 7.109], [-2.016, 2.021, 7.117], [-2.022, 6.005, 7.144], [-2.014, 9.993, 7.158], [2.05, 8.001, 8.503], [1.893, 4.0, 8.535], [-6.006, 4.003, 8.537], [-1.999, 4.009, 8.568], [-2.069, 7.984, 8.63], [0.09, 7.998, 9.905], [-4.208, 7.988, 9.972], [-3.998, 4.032, 9.978], [-7.988, 4.065, 9.992], [-0.068, 3.973, 10.107], [-4.018, 2.003, 11.354], [-4.123, 10.104, 11.543], [0.059, 1.96, 11.536], [0.065, 5.986, 11.568], [-4.077, 5.955, 11.572], [-2.056, 8.065, 12.221], [1.875, 8.429, 13.15], [-5.864, 8.007, 13.248], [-6.04, 3.945, 13.212], [-1.566, 5.003, 14.21], [-0.782, 8.55, 14.986], [-3.815, 2.738, 14.976], [-3.099, 7.946, 15.056], [-0.271, 2.087, 15.272], [1.654, 6.112, 15.38], [-6.49, 5.063, 16.426], [-4.527, 9.142, 16.468], [-0.254, 6.869, 16.529], [-2.133, 2.999, 16.555], [-1.51, 10.032, 17.583], [2.634, 8.061, 17.602], [-3.46, 5.989, 17.568], [0.622, 4.016, 17.599], [-6.452, 5.011, 18.752], [-2.453, 3.001, 18.846], [-4.443, 8.995, 18.794], [-0.469, 7.058, 18.834], [-3.464, 11.026, 19.843], [0.58, 9.014, 19.867], [-5.44, 6.992, 19.847], [-1.414, 5.0, 19.853], [-0.433, 2.006, 21.032], [-4.459, 4.011, 21.004], [1.566, 6.005, 21.019], [-2.457, 8.014, 21.016], [-3.438, 11.023, 22.158], [0.545, 9.014, 22.184], [-5.439, 7.011, 22.162], [-1.445, 5.005, 22.165], [2.568, 8.018, 23.233], [-1.453, 10.021, 23.228], [0.562, 4.003, 23.227], [-3.454, 6.004, 23.219], [-4.457, 9.017, 24.377], [-0.451, 7.007, 24.38], [-6.468, 5.02, 24.38], [-2.452, 3.008, 24.39], [2.58, 8.003, 25.547], [-1.471, 10.029, 25.542], [0.576, 3.99, 25.54], [-3.462, 6.016, 25.53], [1.564, 5.988, 26.578], [-2.475, 8.011, 26.554], [-0.436, 2.011, 26.604], [-4.488, 4.039, 26.556], [0.568, 9.026, 27.698], [-3.477, 10.997, 27.809], [-1.436, 4.995, 27.75], [-5.45, 7.036, 27.843]]}}, {"contact_face": "(001)", "contact_strains_percent": [-6.1, -6.1], "area_angstrom2": 80.3, "formula": "Eu23Se45Si30Zn40", "electron_barrier_eV": 0.59, "hole_barrier_eV": 1.7, "interface_energy_J_per_m2": -0.84, "rough_electron_barriers_at_the_semiconductors_upper_and_lower_faces_from_the_field_in_its_middle_eV": [0.66, 0.51], "k_mesh": [4, 4, 1], "largest_force_eV_per_angstrom": 0.049, "relaxation_settled": true, "thickest_mixed_layer_angstrom": 3.7, "contact_atoms": 53, "contact_atoms_over_3.6_angstrom_from_the_semiconductors": 32, "structure_from_the_learned_potential": {"lattice_angstrom": [[4.007, 8.015, 0.0], [-8.015, 4.007, 0.0], [-3.933, -1.055, 40.668]], "species": ["Si", "Si", "Si", "Si", "Si", "Si", "Zn", "Si", "Si", "Si", "Eu", "Si", "Eu", "Eu", "Eu", "Eu", "Se", "Se", "Eu", "Se", "Se", "Se", "Zn", "Zn", "Zn", "Zn", "Se", "Se", "Se", "Se", "Se", "Zn", "Zn", "Zn", "Zn", "Zn", "Se", "Se", "Se", "Se", "Se", "Zn", "Zn", "Zn", "Zn", "Zn", "Se", "Se", "Se", "Se", "Se", "Zn", "Zn", "Zn", "Zn", "Zn", "Se", "Se", "Se", "Se", "Se", "Zn", "Zn", "Zn", "Zn", "Zn", "Se", "Se", "Se", "Se", "Se", "Zn", "Zn", "Zn", "Zn", "Zn", "Se", "Se", "Se", "Se", "Se", "Zn", "Zn", "Zn", "Zn", "Zn", "Se", "Se", "Se", "Se", "Se", "Zn", "Zn", "Zn", "Eu", "Eu", "Se", "Zn", "Se", "Se", "Se", "Se", "Zn", "Eu", "Eu", "Eu", "Eu", "Eu", "Si", "Si", "Si", "Si", "Si", "Si", "Si", "Si", "Si", "Si", "Eu", "Eu", "Eu", "Eu", "Eu", "Si", "Si", "Si", "Si", "Si", "Si", "Si", "Si", "Si", "Si", "Eu", "Eu", "Eu", "Eu", "Eu"], "cartesian_positions_angstrom": [[-1.766, 10.537, -17.173], [-2.733, 5.054, -17.058], [0.792, 7.401, -16.116], [-0.099, 2.015, -16.01], [-3.982, 3.434, -15.799], [2.305, 5.607, -15.793], [-6.795, 4.062, -15.475], [-1.021, 5.853, -15.462], [-2.432, 1.568, -15.342], [-3.334, 9.683, -15.37], [-4.542, 6.637, -14.989], [0.601, 4.104, -14.958], [-1.896, 3.77, -13.063], [2.256, 7.559, -13.056], [-1.683, 8.078, -13.018], [-5.972, 3.975, -12.053], [-3.686, 5.987, -12.023], [-0.291, 1.744, -11.588], [-6.096, 7.682, -11.444], [0.027, 9.898, -11.388], [0.084, 6.037, -11.402], [-3.946, 9.829, -11.297], [-1.945, 5.989, -9.986], [-2.002, 1.961, -9.876], [-1.929, 9.899, -9.663], [2.048, 6.152, -9.626], [-5.981, 4.086, -8.703], [-2.017, 4.015, -8.577], [1.995, 4.007, -8.493], [-2.021, 7.87, -8.442], [2.018, 8.123, -8.35], [-4.077, 4.015, -7.17], [-0.004, 4.012, -7.101], [-7.859, 4.021, -7.116], [-4.062, 8.009, -7.034], [-0.022, 8.001, -6.99], [-0.012, 10.053, -5.689], [-4.014, 5.981, -5.683], [-3.991, 10.04, -5.682], [0.009, 2.009, -5.688], [-0.005, 5.983, -5.652], [2.004, 6.011, -4.25], [-2.004, 2.004, -4.25], [-2.004, 6.011, -4.25], [-2.004, 10.018, -4.25], [-6.011, 6.011, -4.25], [2.004, 8.014, -2.834], [-2.004, 4.007, -2.834], [-2.004, 8.014, -2.834], [-6.011, 4.007, -2.834], [-6.011, 8.014, -2.834], [-4.007, 8.014, -1.417], [0.0, 0.0, -1.417], [0.0, 4.007, -1.417], [0.0, 8.014, -1.417], [-4.007, 4.007, -1.417], [-4.007, 10.018, 0.0], [0.0, 2.004, 0.0], [0.0, 6.011, 0.0], [0.0, 10.018, 0.0], [-4.007, 6.011, 0.0], [-2.004, 6.011, 1.417], [-2.004, 10.018, 1.417], [-6.011, 6.011, 1.417], [2.004, 6.011, 1.417], [-2.004, 2.004, 1.417], [-2.004, 8.014, 2.834], [-6.011, 4.007, 2.834], [-6.011, 8.014, 2.834], [2.004, 8.014, 2.834], [-2.004, 4.007, 2.834], [0.0, 4.007, 4.25], [0.0, 8.014, 4.25], [-4.007, 4.007, 4.25], [-4.007, 8.014, 4.25], [0.0, 0.0, 4.25], [-0.067, 6.006, 5.684], [-0.012, 10.039, 5.715], [-3.957, 5.97, 5.708], [-3.938, 10.026, 5.629], [-0.063, 2.014, 5.674], [2.029, 6.094, 6.903], [-6.034, 5.989, 6.98], [-2.005, 9.982, 7.131], [-2.034, 2.071, 7.154], [-2.0, 6.034, 7.225], [-5.926, 8.068, 8.212], [1.953, 8.002, 8.403], [-6.191, 4.027, 8.566], [-1.911, 8.038, 8.648], [-2.04, 3.962, 8.808], [-4.029, 7.99, 9.756], [-4.266, 4.23, 9.961], [3.801, 7.793, 9.934], [0.228, 7.677, 10.765], [0.988, 3.321, 10.714], [-4.656, 9.834, 11.36], [-2.049, 3.373, 11.329], [-4.393, 6.162, 11.45], [-4.283, 2.548, 11.91], [-0.787, 1.246, 11.94], [-0.642, 5.176, 12.419], [-2.586, 8.689, 12.508], [-6.464, 3.931, 13.894], [-3.112, 6.244, 14.297], [2.205, 5.412, 14.322], [-0.08, 8.771, 14.562], [-0.926, 3.031, 14.585], [-6.049, 6.583, 15.747], [-2.952, 9.198, 15.724], [2.797, 8.151, 15.838], [-3.747, 3.575, 15.858], [-0.44, 5.906, 15.918], [-4.49, 7.887, 16.961], [0.361, 1.411, 17.062], [-1.345, 10.372, 17.057], [-2.084, 4.715, 17.127], [1.159, 7.071, 17.158], [-4.89, 5.116, 18.392], [0.754, 4.238, 18.346], [-1.709, 7.549, 18.322], [-4.087, 10.658, 18.45], [-2.47, 1.881, 18.323], [-4.499, 7.876, 19.669], [1.101, 7.07, 19.624], [-1.262, 10.348, 19.616], [0.328, 1.463, 19.672], [-2.055, 4.697, 19.586], [-3.284, 6.251, 20.825], [2.303, 5.46, 21.0], [-0.085, 8.722, 20.78], [-6.485, 3.867, 21.0], [-0.852, 3.118, 20.862], [-2.795, 8.993, 22.219], [2.59, 8.344, 22.174], [-3.616, 3.485, 22.388], [-6.026, 6.663, 22.352], [-0.551, 5.991, 22.305]]}, "structure_relaxed_in_r2scan": {"lattice_angstrom": [[4.007, 8.015, 0.0], [-8.015, 4.007, 0.0], [-3.924, -0.925, 39.801]], "species": ["Si", "Si", "Si", "Si", "Si", "Si", "Zn", "Si", "Si", "Si", "Eu", "Si", "Eu", "Eu", "Eu", "Eu", "Se", "Se", "Eu", "Se", "Se", "Se", "Zn", "Zn", "Zn", "Zn", "Se", "Se", "Se", "Se", "Se", "Zn", "Zn", "Zn", "Zn", "Zn", "Se", "Se", "Se", "Se", "Se", "Zn", "Zn", "Zn", "Zn", "Zn", "Se", "Se", "Se", "Se", "Se", "Zn", "Zn", "Zn", "Zn", "Zn", "Se", "Se", "Se", "Se", "Se", "Zn", "Zn", "Zn", "Zn", "Zn", "Se", "Se", "Se", "Se", "Se", "Zn", "Zn", "Zn", "Zn", "Zn", "Se", "Se", "Se", "Se", "Se", "Zn", "Zn", "Zn", "Zn", "Zn", "Se", "Se", "Se", "Se", "Se", "Zn", "Zn", "Zn", "Eu", "Eu", "Se", "Zn", "Se", "Se", "Se", "Se", "Zn", "Eu", "Eu", "Eu", "Eu", "Eu", "Si", "Si", "Si", "Si", "Si", "Si", "Si", "Si", "Si", "Si", "Eu", "Eu", "Eu", "Eu", "Eu", "Si", "Si", "Si", "Si", "Si", "Si", "Si", "Si", "Si", "Si", "Eu", "Eu", "Eu", "Eu", "Eu"], "cartesian_positions_angstrom": [[-1.763, 10.426, -16.848], [-2.656, 4.952, -16.818], [0.735, 7.452, -16.151], [-0.175, 2.001, -15.901], [-4.018, 3.456, -15.511], [2.194, 5.636, -15.585], [-6.836, 4.062, -15.288], [-0.981, 5.866, -15.296], [-2.48, 1.535, -15.151], [-3.438, 9.655, -15.161], [-4.492, 6.653, -14.946], [0.608, 4.066, -14.76], [-1.908, 3.78, -13.011], [2.358, 7.55, -13.052], [-1.658, 8.099, -13.022], [-5.941, 4.0, -12.087], [-3.674, 6.025, -11.964], [-0.252, 1.767, -11.555], [-6.097, 7.745, -11.587], [0.015, 9.93, -11.354], [0.108, 6.076, -11.407], [-3.93, 9.861, -11.244], [-1.945, 6.008, -10.008], [-1.991, 1.962, -9.877], [-1.915, 9.92, -9.664], [2.06, 6.154, -9.651], [-5.983, 4.096, -8.677], [-2.014, 4.028, -8.578], [1.99, 3.982, -8.567], [-2.015, 7.882, -8.44], [2.017, 8.112, -8.345], [-4.075, 4.02, -7.179], [0.015, 4.008, -7.144], [-7.856, 4.019, -7.114], [-4.086, 8.005, -7.079], [-0.025, 7.999, -6.988], [-0.008, 10.056, -5.68], [-4.017, 5.99, -5.682], [-3.996, 10.025, -5.685], [0.012, 2.018, -5.686], [-0.002, 5.972, -5.654], [2.004, 6.011, -4.25], [-2.004, 2.004, -4.25], [-2.004, 6.011, -4.25], [-2.004, 10.018, -4.25], [-6.011, 6.011, -4.25], [2.004, 8.014, -2.834], [-2.004, 4.007, -2.834], [-2.004, 8.014, -2.834], [-6.011, 4.007, -2.834], [-6.011, 8.014, -2.834], [-4.007, 8.014, -1.417], [0.0, 0.0, -1.417], [0.0, 4.007, -1.417], [0.0, 8.014, -1.417], [-4.007, 4.007, -1.417], [-4.007, 10.018, 0.0], [0.0, 2.004, 0.0], [0.0, 6.011, 0.0], [0.0, 10.018, 0.0], [-4.007, 6.011, 0.0], [-2.004, 6.011, 1.417], [-2.004, 10.018, 1.417], [-6.011, 6.011, 1.417], [2.004, 6.011, 1.417], [-2.004, 2.004, 1.417], [-2.004, 8.014, 2.834], [-6.011, 4.007, 2.834], [-6.011, 8.014, 2.834], [2.004, 8.014, 2.834], [-2.004, 4.007, 2.834], [0.0, 4.007, 4.25], [0.0, 8.014, 4.25], [-4.007, 4.007, 4.25], [-4.007, 8.014, 4.25], [0.0, 0.0, 4.25], [-0.066, 5.998, 5.69], [-0.022, 10.023, 5.704], [-3.986, 5.974, 5.709], [-3.974, 10.016, 5.65], [-0.069, 2.005, 5.679], [2.004, 6.039, 6.994], [-6.056, 5.965, 7.04], [-2.017, 9.968, 7.15], [-2.056, 2.034, 7.189], [-2.025, 5.978, 7.246], [-5.961, 8.014, 8.327], [1.926, 7.969, 8.469], [-6.215, 3.984, 8.587], [-1.909, 8.004, 8.637], [-2.083, 3.936, 8.772], [-3.983, 7.945, 9.818], [-4.279, 4.166, 10.001], [3.784, 7.797, 10.016], [0.158, 7.668, 10.83], [1.156, 3.4, 10.97], [-4.634, 9.794, 11.458], [-2.01, 3.335, 11.332], [-4.289, 6.106, 11.475], [-4.269, 2.461, 11.91], [-0.653, 1.3, 11.953], [-0.699, 5.166, 12.41], [-2.499, 8.735, 12.541], [-6.447, 3.98, 14.243], [-3.102, 6.317, 14.37], [2.273, 5.536, 14.474], [-0.06, 8.807, 14.603], [-0.874, 3.104, 14.611], [-6.039, 6.716, 15.671], [-2.902, 9.198, 15.661], [2.768, 8.295, 15.745], [-3.676, 3.594, 15.74], [-0.438, 5.974, 15.808], [-4.459, 7.94, 16.944], [0.391, 1.488, 16.985], [-1.288, 10.388, 16.968], [-2.057, 4.754, 17.028], [1.17, 7.137, 17.036], [-4.851, 5.151, 18.191], [0.75, 4.323, 18.189], [-1.67, 7.571, 18.173], [-4.066, 10.743, 18.214], [-2.453, 1.942, 18.182], [-4.458, 7.912, 19.341], [1.108, 7.155, 19.37], [-1.224, 10.366, 19.345], [0.352, 1.565, 19.361], [-2.037, 4.732, 19.392], [-3.264, 6.334, 20.617], [2.325, 5.518, 20.592], [-0.066, 8.781, 20.616], [-6.462, 3.935, 20.609], [-0.833, 3.133, 20.676], [-2.837, 9.115, 21.719], [2.687, 8.32, 21.685], [-3.624, 3.533, 21.878], [-6.011, 6.736, 21.852], [-0.476, 5.992, 21.812]]}}], "notes_on_the_results": {"notes": ["in cells 1 and 2 the two interfaces together are rich in the semiconductor's anions, as the search could choose among a face's endings and add atoms; a real contact with fewer to draw on could have another barrier", "at electron barriers under 0.22 eV the Fermi level is inside r²SCAN's own conduction band, whose electrons may hold the barrier up", "in 1 of its 2 cells the two crystals have mixed, so the interface isn't abrupt: the barrier there is that of the mixed layer found, and not of the contact's own crystal and face, and the interface energy includes the heat of that reaction, as far as this thin cell and short search let it go", "the search could add or remove atoms at the chemical potentials given, as if from a reservoir, and the interface energy includes what that gained; had the two crystals been their only source, with pure elements left over, the same cells would give 0.44 J/m², or less if those elements reacted in turn", "the learned potential has this contact's own cell up to 5% from r²SCAN's, so its choice of cells is less sure", "the calculated gap is 0.2 to 0.4 eV narrower than the measured one", "the learned potential has no spin; in r²SCAN the moments were started parallel, and some may have turned over; no other start was tried, though another order may lie lower, and the real crystal may be antiferromagnetic or nonmagnetic"]}, "run_times": ["structure search with the learned potential PET-MAD, 3 runs (110 to 153 atoms): 475 to 715 s each on 16 vCPUs (AMD EPYC).", "r²SCAN single point in our DFT code, with no result: 14,995 s on 60 vCPUs (Intel Xeon).", "r²SCAN relaxation in our DFT code, 2 runs (138 to 153 atoms): 1,203 to 1,482 s each on 16 vCPUs (Intel Xeon).", "r²SCAN single point in our DFT code, 2 runs (138 to 153 atoms): 535 to 665 s each on 60 vCPUs (Intel Xeon).", "r²SCAN relaxation of the bulk contact, strained and unstrained, in our DFT code, 2 runs (6 atoms): 109 to 119 s each on 4 vCPUs (AMD EPYC)."]}